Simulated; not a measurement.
{"formula": "ZrV6Ge6", "space_group": "P6/mmm", "property": "optical response and colour of a metal", "method": {"name": "r²SCAN", "program": "dft", "known_error": "In our tests on 21 metals, its reflectance near 633 nm missed the measured one by 4 percentage points in the median, but by 19 to 28 in copper, TiN and AuAl₂, and in an earlier test by 38 in VN."}, "notes": ["The spectrum is that of independent particles, without local fields or spin–orbit coupling. The free electrons' damping isn't calculated, but taken as 0.1 eV. The transitions between bands are smeared by 0.1 eV, and their lifetimes, which would smooth peaks and dips, are left out.", "A reflectance is a flat surface's at normal incidence, and the colour is that of its mirror reflection in daylight. They and ε are means over polarisations. The film is free-standing and has that mean ε, and the sunlight is AM1.5G. The sphere is far smaller than the wavelength, and a value for a range is a mean over photon energy.", "The lowest plasmon is taken as the first energy at which ε₁ rises through zero with an ε₂ under 2, or under 5 if that zero is sharp. The strongest peak of energy loss can lie far higher. Over 8 eV ε₁ often grazes zero, so the plasmon can be many eV wide, and another zero could have counted. Its energy hasn't been tested against measurement."], "structure": {"cell": {"a": 5.16, "c": 8.406}, "sites": [["Zr", "1a", 0, 0, 0], ["V", "6i", 0.5, 0, 0.2494], ["Ge", "2c", "1/3", "2/3", 0], ["Ge", "2d", "1/3", "2/3", 0.5], ["Ge", "2e", 0, 0, 0.3382]], "relaxed_in": "r²SCAN", "starting_structure": "a calculated one from the Open Quantum Materials Database"}, "values": {"unscreened_plasma_energy_of_free_electrons_eV": 2.42, "least_unscreened_plasma_energy_over_polarisations_eV": 2.18, "polarisation_of_plasmon_and_onset": "across c", "lowest_plasmon_eV": 19.34, "interband_onset_eV": null, "reflectance_percent": {"450 nm": 45, "550 nm": 48, "633 nm": 50, "650 nm": 50}, "permittivity_at_633_nm": {"ε1": 4.1, "ε2": 19}, "interband_ε2": {"0.5 eV": 54, "0.75 eV": 54, "1 eV": 38, "1.25 eV": 33, "1.5 eV": 28, "2 eV": 19, "3 eV": 15, "5 eV": 15}, "colour_CIELAB": {"L*": 75, "a*": 1, "b*": 3, "C*": 3}, "sunlight_absorbed_by_an_opaque_piece_percent": 46, "daylight_through_a_10_nm_film_percent": 25, "width_of_hyperbolic_range_eV": 0.0, "absorption_of_a_small_sphere_in_water_um2_per_um3": {"400 to 700 nm": 13, "700 to 1350 nm": 4.8}, "mean_interband_ε2_from_800_to_2500_nm": 42}, "ground_state": {"method": "r²SCAN", "program": "dft", "energy_above_hull_meV_per_atom": 0, "magnetic_order": "none"}, "notes_on_the_results": {"notes": ["The free electrons' plasma energy is 2.42 eV (2.5 across c and 2.2 along c). The plasmon is given for light polarised across c, where the crystal conducts best. That polarisation's ε₁ first rises through zero at 0.36 eV, but with an ε₂ of 52 that is too damped to count as a plasmon. The lowest zero that is sharp, or has little loss, is the plasmon at 19.34 eV.", "For light polarised across c, the ε₂ of the transitions between bands is already over 1 at 0.3 eV, the lowest energy that is looked at, so no onset is given. A clear window, in which it stays under 1 just above the plasmon, is looked for only where the plasmon lies under 5 eV.", "The absorption of a small sphere of it in water has no strong, clear peak between 0.5 and 5 eV, but rises to 33 μm² per μm³ by 5 eV. The sphere's plasmon needs ε₁ near −3.5 and a small ε₂.", "From 4.92 eV to 5.30 eV, ε₁ is negative for one polarisation and positive for another, and that is the widest of several such stretches. But to count as hyperbolic it has to be larger in size than ε₂ in both, and no such range is 0.05 eV wide. Within that stretch it comes nearest at 5.20 eV, where ε is 1.2 + 16i across c and −0.81 + 14i along c."]}, "run_times": {"this_property": ["r²SCAN single point with independent-particle optics (13 atoms, 405 k-points, 184 bands, k·p interpolation between the k-points): 83 s on 4 vCPUs (AMD EPYC)."]}}